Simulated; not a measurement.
{"formula": "In4AsP3", "space_group": "P-43m", "property": "surface energy and band edges", "of": {"face": "(1 1 0)", "terminations": ["In2P2, with In2AsP at 2.10 Å beneath it as cut", "In2AsP, with In2P2 at 2.10 Å beneath it as cut"]}, "method": {"name": "r²SCAN+rVV10 on a slab, with HSE06 for the band edges that are marked so", "program": "dft", "known_error": "In our tests on ten faces, ionisation energies were on average 0.4 eV off in HSE06 and 0.8 in r²SCAN, and up to 1.1 and 1.7 too low (MgO), and seven faces' affinities 0.3 and 0.4 eV off on average, and up to 0.9 and 1.2; the surface energy is untested."}, "notes": ["The cut breaks 6.0 In–P (2.56 Å) and 2.0 In–As (2.61 Å) bonds per nm², for the two new faces together.", "The slab's two sides differ, so its energy and stress are their means, and any pair of numbers is in the order of the terminations.", "The slab is bare and stoichiometric. A learned potential (PET-OMat) chose its cut and starting positions, from which r²SCAN+rVV10 relaxed it, with its middle held. A reconstruction may have been missed."], "caution": "The crystal's structure or ground state is in some doubt; see the notes after the results.", "values": {"mean_surface_energy_J_per_m2": 0.8, "ionisation_energy_eV": [5.32, 5.33], "electron_affinity_eV": [4.51, 4.52], "ionisation_energy_hse06_eV": [5.49, 5.49], "electron_affinity_hse06_eV": [4.34, 4.34], "mean_tensile_surface_stress_averaged_over_directions_N_per_m": 0.5, "outer_atoms_move_out_from_slab_middle_A": [{"In": -0.42, "P": 0.21}, {"In": -0.47, "As": 0.33, "P": 0.21}]}, "structure": {"cell": {"a": 5.934}, "sites": [["In", "4e", 0.2539, 0.2539, 0.2539], ["As", "1a", 0, 0, 0], ["P", "3c", 0, 0.5, 0.5]], "relaxed_in": "r²SCAN+rVV10", "starting_structure": "an ordered model of a disordered alloy, made by putting other elements into a structure from the Materials Project or the Crystallography Open Database and relaxing it with the learned potential PET-OMat", "slab": {"atoms": 40, "thickness_A": 21.0, "surface_cell": {"a": 5.93, "b": 8.39, "gamma": 90.0}}}, "ground_state": {"method": "r²SCAN+rVV10", "program": "dft", "energy_above_hull_meV_per_atom": 4, "magnetic_order": "none"}, "notes_on_the_results": {"notes": ["The remaining notes are on the crystal's structure and ground state.", "At its size, the gap in r²SCAN+rVV10 is typically 20 to 40% too narrow, by our tests, and can be under half the real one."]}, "run_times": {"this_property": ["The learned potential PET-OMat, first guess at the structure, which DFT may not use (8 atoms): 8 s on 4 vCPUs (AMD EPYC).", "The learned potential PET-OMat, screening and relaxations of candidate slabs, 4 runs (at most 128 atoms): from 24 s (1 face) to 2.8 min (9 faces) on 16 vCPUs, summing to 5.1 min.", "r²SCAN+rVV10 single point, 15 runs (cell with vacuum): from 19 s (40 atoms, 16 k-points) to 5.5 min (64 atoms, 42 k-points) on 16 vCPUs (AMD EPYC), summing to 18 min.", "r²SCAN+rVV10 single point, 7 runs: from 15 s (8 atoms, 180 k-points) to 89 s (8 atoms, 1,134 k-points) on 4 vCPUs (AMD EPYC), summing to 4.4 min.", "r²SCAN+rVV10 relaxation in a fixed cell, 6 runs (cell with vacuum): from 24 s (24 atoms, 12 k-points, 5 steps) to 2.6 min (48 atoms, 8 k-points, 15 steps) on 16 vCPUs (AMD EPYC), summing to 9.4 min.", "r²SCAN+rVV10 single point with band energies, 3 runs (cell with vacuum): from 73 s (40 atoms, 20 k-points, bands at 22 k-points) to 1.9 min (64 atoms, 15 k-points, bands at 18 k-points) on 16 vCPUs (AMD EPYC), summing to 4.8 min.", "r²SCAN+rVV10 single point with band energies (8 atoms, 5×5×5 k-mesh, bands at 1 k-point): 8 s on 4 vCPUs (AMD EPYC).", "HSE06 single point (8 atoms, 5×5×5 k-mesh): 11 s on 16 vCPUs (AMD EPYC).", "HSE06 single point, 3 runs (6 k-points, cell with vacuum): from 4.1 min (24 atoms) to 26 min (48 atoms) on 16 vCPUs (AMD EPYC), summing to 54 min.", "Together these used 25 vCPU-hours.", "These runs were for 6 cuts of its faces together."]}}